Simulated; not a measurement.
{"formula": "C8H24N7Ta", "space_group": "C2/m", "property": "refractive index and optical absorption", "method": {"name": "r²SCAN+rVV10 by independent particles, moved to HSE06's gap, without excitons, local fields, phonons or spin–orbit coupling", "program": "dft", "known_error": "In our tests on three crystals of molecules or rare-gas atoms the refractive index was 6 to 9% too high, partly because their relaxed cells are denser than the measured ones."}, "notes": ["The onsets rest on HSE06's gap, which is too narrow in such crystals, and leave out excitons, which lower a real edge and so take back much of that error, or reverse it. In our two tests, that gap lay 0.3 and 0.4 eV above the measured edge of absorption.", "The remaining notes are on the crystal's structure and ground state.", "r²SCAN makes azides too stable beside N₂. So an azide can seem stable though the real one would release energy by giving off N₂.", "In a crystal of molecules, the gap in r²SCAN+rVV10 was typically 35 to 45% narrower than by G₀W₀ in our tests."], "caution": "Some of these results are doubtful; see the notes after them.", "values": {"refractive_index_at_long_wavelengths": 1.79, "electronic_permittivity": 3.22, "refractive_index_at_589_nm": 1.86, "refractive_index_at_589_nm_by_polarisation": {"along b": 1.77, "at 16° from a": 1.82, "at 36° from c": 1.97}, "birefringence_at_long_wavelengths": 0.179, "birefringence_at_589_nm": 0.2, "abbe_number": 15, "onset_of_direct_absorption_at_1_per_μm_eV": 3.1, "onset_above_band_gap_eV": 0.02, "onset_of_direct_absorption_at_10_per_μm_eV": 3.95, "direct_absorption_at_589_nm_per_μm": 0, "efficiency_of_an_ideal_solar_cell_0.5_μm_thick_by_direct_absorption_percent": 2.3}, "structure": {"cell": {"a": 10.771, "b": 11.922, "c": 11.049, "beta": 109.25}, "sites": [["Ta", "4i", 0.2453, 0, 0.2115], ["C", "4i", 0.012, 0, 0.327], ["C", "4i", 0.2292, 0, 0.4773], ["C", "8j", 0.0142, 0.3428, 0.7233], ["C", "8j", 0.1891, 0.2746, 0.6561], ["C", "8j", 0.1951, 0.4, 0.0213], ["N", "4g", 0, 0.1197, 0], ["N", "4i", 0.1501, 0, 0.3424], ["N", "4i", 0.3021, 0, 0.0525], ["N", "8j", 0.0837, 0.122, 0.0996], ["N", "8j", 0.1434, 0.3671, 0.7158], ["H", "4i", 0.0471, 0, 0.7743], ["H", "4i", 0.334, 0, 0.4895], ["H", "8j", 0.0166, 0.408, 0.2236], ["H", "8j", 0.0152, 0.0741, 0.6279], ["H", "8j", 0.0125, 0.2621, 0.7708], ["H", "8j", 0.0589, 0.3379, 0.3731], ["H", "8j", 0.1125, 0.4027, 0.0588], ["H", "8j", 0.1144, 0.2512, 0.5647], ["H", "8j", 0.1852, 0.3251, 0.9625], ["H", "8j", 0.2087, 0.1999, 0.7177], ["H", "8j", 0.2084, 0.0741, 0.5268], ["H", "8j", 0.2146, 0.109, 0.8955], ["H", "8j", 0.2204, 0.2032, 0.3617]], "relaxed_in": "r²SCAN+rVV10", "starting_structure": "a measured one from the Crystallography Open Database"}, "ground_state": {"method": "r²SCAN+rVV10", "program": "dft", "energy_above_hull_meV_per_atom": 200, "magnetic_order": "none"}, "notes_on_the_results": {"notes": ["Every transition is moved up by 0.84 eV, which makes the least direct gap 3.09 eV, as in HSE06. That is also its band gap, to within 0.02 eV.", "The transition across r²SCAN+rVV10's least direct gap, at Γ, is forbidden or nearly so: its Kane energy 2|p|²/m is under 0.01 eV. The first transition at that point whose mean Kane energy is 1 eV or more lies 1.86 eV higher.", "Some polarisation reaches 1 per μm at 3.09 eV, but from 3.35 to 3.63 eV none does, and only at 3.70 eV do they all. The first polarisation lies along b and the last at 53° from a, 90° apart. In between, the strongest absorption falls back to 0.01 per μm, at 3.54 eV.", "Up to 10 eV, the mean ε₂, smoothed by 0.1 eV, has 9 peaks, of which the lowest in energy and the most prominent are 0.43 at 3.2 eV, 2.3 at 4.1 eV, 3.0 at 6.0 eV and 2.7 at 6.5 eV.", "Sunlight (AM1.5G) offers 1.5 mA/cm² above the band gap of 3.08 eV, of which a film 500 nm thick on a mirror, with no reflection at its front, absorbs 0.9. With only the radiative loss of a perfect absorber with that gap, a film's efficiency would be 2.3%.", "A weaker band lies below the main absorption, and the onset at 1 per μm may be either's."]}, "run_times": {"this_property": ["HSE06 single point with band energies (80 atoms, 18 k-points, bands at 4 k-points): 56 s on 32 vCPUs (Intel Xeon).", "r²SCAN+rVV10 single point with independent-particle optics (80 atoms, 30 k-points, 289 bands, k·p interpolation between the k-points): 71 s on 16 vCPUs (Intel Xeon).", "r²SCAN+rVV10 single point with independent-particle optics (80 atoms, 30 k-points, 1 k-point for the optics, 110 empty bands): 28 s on 16 vCPUs (Intel Xeon).", "Together these used 56 vCPU-minutes."]}}